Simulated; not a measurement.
{"formula": "RbLiThO3", "space_group": "Cmcm", "property": "effective masses", "method": {"name": "r²SCAN without spin–orbit coupling or phonons, as the bare bands' conductivity masses, averaged over each edge's carriers at 300 K", "program": "The DFT code and BoltzTraP2 26.3.1", "known_error": "We have no test on the bands of thorium, whose masses depend strongly on the functional."}, "notes": ["A carrier's mass is the harmonic mean over directions.", "The distance to the next band is the least at one k-point, among the states within 0.1 eV of the edge.", "Values are capped at 50 mₑ. A heavier mass is only rough, and the interpolation's noise can make it far too light.", "In reality an actinide's 5f bands are much changed by spin–orbit coupling and by correlation, which are left out, so the figures for any edge that is made of them are only a rough guide.", "Coordinates of k are in the reciprocal axes of the conventional cell.", "The remaining notes are on the crystal's structure and ground state.", "The gap in r²SCAN is typically 20 to 30% too narrow, by our tests.", "With spin–orbit coupling a gap in r²SCAN is usually too narrow, so it needn't be nearer the real one than the gap without."], "values": {"electron_mass_mₑ": 0.53, "electron_masses_by_direction_mₑ": {"along a": 0.46, "along b": 0.52, "along c": 0.63}, "electron_density_of_states_mass_mₑ": 0.52, "effective_density_of_conduction_states_at_300_K_per_cm3": 9.4e+18, "conduction_bottom_at": "Γ", "distance_to_the_next_conduction_band_eV": 0.74, "hole_mass_mₑ": 1.5, "hole_masses_by_direction_mₑ": {"along c": 0.65, "along a": 2.1, "along b": "over 50"}, "hole_density_of_states_mass_mₑ": 3.9, "effective_density_of_valence_states_at_300_K_per_cm3": 1.9e+20, "valence_top_at": "zone-boundary point k = (0.5, 0.5, 0)", "distance_to_the_next_valence_band_eV": 0.18}, "structure": {"cell": {"a": 3.674, "b": 12.305, "c": 9.233}, "sites": [["Rb", "4c", 0, 0.2645, 0.25], ["Li", "4c", 0, 0.5443, 0.25], ["Th", "4a", 0, 0, 0], ["O", "4c", 0, 0.9629, 0.25], ["O", "8f", 0, 0.3937, 0.5614]], "relaxed_in": "r²SCAN", "starting_structure": "a calculated one from the Alexandria database"}, "ground_state": {"method": "r²SCAN", "program": "dft", "energy_above_hull_meV_per_atom": 44, "magnetic_order": "none"}, "notes_on_the_results": {"notes": ["Holes, whose edge lies at the zone-boundary point k = (0.5, 0.5, 0): 0.65 mₑ along c, 2.15 along a and 640 along b, with a harmonic mean of 1.49. Their density-of-states mass, with all bands and valleys, is 3.91 mₑ. At the edge's own wavevector, the next band lies 0.30 eV lower. Among the states within 0.1 eV of the edge, that vertical distance falls to about 0.18 eV."]}, "run_times": {"this_property": ["r²SCAN single point with band energies, 2 runs (12 atoms, 40 k-points): 19 s (bands at 1 k-point) and 20 s (bands at 66 k-points) on 4 vCPUs (Intel Xeon).", "r²SCAN single point with band energies, 4 runs (12 atoms, 40 k-points): from 10 s (bands at 248 k-points) to 18 s (bands at 320 k-points) on 16 vCPUs (Intel Xeon), summing to 54 s.", "BoltzTraP2, band interpolation and Boltzmann transport (12 atoms, 6 bands, 551 irreducible k-points): 5 s on 4 vCPUs (AMD EPYC).", "Together these used 17 vCPU-minutes."]}}